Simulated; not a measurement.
{"formula": "MgAl2Te4", "space_group": "I-4", "property": "orbital make-up of the electronic states", "method": {"name": "r²SCAN+rVV10, with Löwdin's projections of the states", "program": "our DFT code", "known_error": "In our tests on 61 crystals, our DFT code and VASP agreed within 0.05 eV on a centre and 1 point on a share nine times in ten, but another choice of orbitals often changes a share by 10 to 60% of itself, and typically moves a centre by 0.1 eV, or by 0.3 for an early metal's d and 0.7 for a metal's p."}, "notes": ["Our DFT code projects the states on free atoms' orbitals, made orthogonal by Löwdin's method, and our own script averages over energy, so counts and shares are approximate.", "A shell's centre is the mean energy of the middle 80% of its filled states, over all its element's atoms, and its marks are the means around their 10% and 90% points. Its count includes its share of the bonds, so a formally empty shell has one too.", "Energies are from the valence-band top, and states are counted down to −17 eV. A shell may have gaps between its marks, so its centre is a mean and needn't be a level. Weight in a distant band can pull a mark far out, and the centre too.", "The shares of the highest filled and the lowest empty state are means over any states that are degenerate with them. Those within 0.3 eV can differ, since a flatter band nearby can outweigh that state.", "These states are calculated without spin–orbit coupling, which would split Te 5p.", "The remaining notes are on the crystal's structure and ground state.", "The gap in r²SCAN+rVV10 is typically 20 to 30% too narrow, by our tests.", "With spin–orbit coupling a gap in r²SCAN+rVV10 is usually too narrow, so it needn't be nearer the real one than the gap without."], "caution": "Some of these results are doubtful; see the notes after them.", "values": {"filled_shells": {"Al 3p": {"electrons_per_atom": 1.8, "centre_eV": null, "lower_mark_eV": null, "upper_mark_eV": -1.2}, "Te 5s": {"electrons_per_atom": 1.7, "centre_eV": -10.5, "lower_mark_eV": -11.2, "upper_mark_eV": -7.0}, "Te 5p": {"electrons_per_atom": 4.6, "centre_eV": -1.84, "lower_mark_eV": -4.2, "upper_mark_eV": -0.3}}, "shares_within_0.3_eV_of_the_valence_band_top_percent": {"Te 5p": 92, "Al 3p": 3, "Te 5s": 2, "the rest": 3}, "shares_within_0.3_eV_of_the_conduction_band_bottom_percent": {"Al 3p": 34, "Te 5p": 21, "Te 5s": 5, "the rest": 40}, "shares_of_the_highest_filled_state_percent": {"Te 5p": 94, "Al 3p": 2, "Te 5s": 1, "the rest": 3}, "shares_of_the_lowest_empty_state_percent": {"Te 5p": 34, "Al 3p": 6, "the rest": 60}}, "structure": {"cell": {"a": 6.194, "c": 11.756}, "sites": [["Mg", "2a", 0, 0, 0], ["Al", "2b", 0, 0, 0.5], ["Al", "2c", 0, 0.5, 0.25], ["Te", "8g", 0.23, 0.2462, 0.6359]], "relaxed_in": "r²SCAN+rVV10", "starting_structure": "a calculated one, made by putting other elements into a structure from the Materials Project or the Crystallography Open Database and relaxing it with the learned potential PET-OMat"}, "ground_state": {"method": "r²SCAN+rVV10", "program": "our DFT code", "energy_above_hull_meV_per_atom": 0, "magnetic_order": "none"}, "notes_on_the_results": {"notes": ["Part of Al 3p lies far down, among the s bands, which pull its lower mark down to −10.6 eV, and can pull its centre too, which comes out at −4.40 eV, so neither is given as a value.", "The rest of the states lies in shells that aren't named, such as most elements' outer s, or in no orbital, as between the atoms. At the conduction-band bottom it is so large that the named shells are a poor description. Most metals' empty p shells aren't projected on, so their neighbours' counts and shares take in part of that weight.", "The remaining notes are on the crystal's structure and ground state.", "Learned potentials relaxed some other structures of this formula and put them higher, and DFT didn't calculate them, so one may still be lower."]}, "run_times": {"this_property": ["Our DFT code, r²SCAN+rVV10 single point with density of states (7 atoms, 5×5×5 k-mesh, 10×10×10 k-mesh for the density of states): 16 s on 16 vCPUs (AMD EPYC)."]}}